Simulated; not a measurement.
{"formula": "Cu2CoSnS4", "space_group": "I-42m", "property": "magnetic ground state among collinear orders", "method": {"name": "r²SCAN", "program": "dft", "known_error": "On insulators without a U in our tests, it told rightly whether a magnet has a net moment or is an antiferromagnet in 124 of 135, missed measured ordered moments by 0.4 μB on average, and gave an order to 9 of 22 that really have none."}, "notes": ["The moments are spins alone, and a site's is that within a sphere whose radius is about 0.4 of its atom's shortest bond.", "The values with spin–orbit coupling rest on a further run, with no atom moved and the spins started along c. All the others leave it out."], "caution": "Some of these results are doubtful; see the notes after them.", "structure": {"cell": {"a": 5.381, "c": 10.713}, "sites": [["Cu", "4d", 0, 0.5, 0.25], ["Co", "2a", 0, 0, 0], ["Sn", "2b", 0, 0, 0.5], ["S", "8i", 0.237, 0.237, 0.1315]], "relaxed_in": "r²SCAN", "starting_structure": "a measured one from the Crystallography Open Database"}, "values": {"magnetic_order": "antiferromagnetic", "kind_of_order_is_decided_in_this_method": true, "net_moment_μB_per_formula_unit": 0.0, "site_moments_μB": {"Cu": [0.04, -0.04], "Co": [2.25, -2.25], "S": [0.05, -0.05]}, "with_spin_orbit": {"sizes_of_spin_moments_μB": {"Co": 2.24}}, "without_it_on_the_same_k_points": {"sizes_of_spin_moments_μB": {"Co": 2.25}}, "list_of_orders": [{"order": "the ground state's order (spins opposed in half of the Co–Co pairs at 5.38 Å and half at 6.57 Å)", "energy_meV_per_magnetic_atom": -29}, {"order": "spins opposed in none of the Co–Co pairs at 5.38 Å and all at 6.57 Å", "energy_meV_per_magnetic_atom": -19.1}, {"order": "spins opposed in all of the Co–Co pairs at 5.38 Å and half at 6.57 Å", "energy_meV_per_magnetic_atom": -15.8}, {"order": "parallel spins", "energy_meV_per_magnetic_atom": 0}]}, "ground_state": {"method": "r²SCAN", "program": "dft", "energy_above_hull_meV_per_atom": 0}, "notes_on_the_results": {"notes": ["By their coarse meshes of k-points, the list's energies can be several meV off.", "Spins are opposed in half of the Co–Co pairs at 5.38 Å and in half at 6.57 Å. The spins form alternating (101) layers, 4.8 Å apart.", "This is the lowest state found from five collinear starts. The list's distances and energies, per Co, are from rougher runs with fewer k-points, on the structure relaxed from parallel spins. With the full k-points, and relaxed only where that promised a gain, this state lies 27 meV per Co below parallel spins. The list leaves out the state without moments, which lies at +1465.", "Without a U, the gap in r²SCAN of a compound with moments on an open d shell can be several times too narrow."]}}